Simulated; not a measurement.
{"formula": "BaHg2Tl2", "space_group": "P4_2/mnm", "property": "Bader charges", "method": {"name": "r²SCAN, with Bader's analysis of the density", "program": "our DFT code", "known_error": "In our tests on over 100 crystals, our DFT code's and VASP's mean charges of an element differed by 0.01 e in the median, and by about 0.3 e at most, in perchlorates, where our DFT code's match a calculation with all the electrons."}, "notes": ["A Bader charge is not an oxidation state: in a salt it's usually smaller, and in an alloy it also counts how the atoms share the space.", "Our own script averages the atoms' charges, and gives any maximum of the density on a bond between two like atoms of a non-metal or metalloid to those atoms.", "Electrons between the atoms, as in an electride, count as an atom's unless the density has a maximum there.", "The values leave out spin–orbit coupling."], "caution": "The crystal's structure or ground state is in some doubt; see the notes after the results.", "structure": {"cell": {"a": 10.844, "c": 5.186}, "sites": [["Ba", "4f", 0.1497, 0.1497, 0], ["Hg", "4f", 0.4042, 0.4042, 0], ["Hg", "4g", 0.1834, 0.8166, 0], ["Tl", "8i", 0.1397, 0.5332, 0]], "relaxed_in": "r²SCAN", "starting_structure": "a measured one from the Crystallography Open Database"}, "values": {"mean_charges_e": {"Ba": 1.31, "Hg": -0.45, "Tl": -0.2}, "mean_basin_volumes_Å3": {"Ba": 29.2, "Hg": 30.2, "Tl": 31.4}}, "ground_state": {"method": "r²SCAN", "program": "our DFT code", "energy_above_hull_meV_per_atom": 0, "magnetic_order": "none"}, "notes_on_the_results": {"notes": ["The remaining notes are on the crystal's structure and ground state.", "Its volume ends 5% larger than in the measured structure from which it began, which is beyond the usual error."]}, "run_times": {"this_property": ["Our DFT code, r²SCAN single point with Bader charges (20 atoms, 160 k-points): 23 s on 16 vCPUs (AMD EPYC)."]}}